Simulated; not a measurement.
{"material": "amorphous SiO₂/largely crystalline HfO₂ with an oxide layer of 75% Lu and 25% Pm", "family": "dipole layers between amorphous silica and largely crystalline hafnia", "design": {"dopant": "Pm", "codopant": "Lu", "share": 75}, "added_cations_1e14_per_cm2": {"Lu": 5.44, "Pm": 1.81}, "method": "Learned potentials made this structure. NEP89 quenched the two films, and PET-MAD relaxed them, and then, with every mass set to 25 u, melted the middle of the stack at 5000 K, held it at 3200 K for 4.5 ps, cooled it to 1400 K in 9 ps and then to 100 K, and relaxed it. r²SCAN in our DFT code at 500 eV (PAW, Γ point, dipole correction) then relaxed it for up to 12 steps, towards 0.12 eV/Å. Atoms tagged 0 stayed where the potentials put them, and those tagged 2 moved as one body. The undoped stacks' and crystalline oxides' values were calculated beforehand in our DFT code, with the same PAW files. A threshold shift is the vacuum step of a blank, which is the same stack with a layer of HfO₂, less this stack's. The learned potential is poor for open 4f shells, so it melted La in place of Pm, and only the DFT relaxation tells the two apart. There Pm is trivalent, with its 4f electrons held in the core, so their levels are left out of the gap.", "check_against_measurements": "This method missed its check: for six elements, differences between mean shifts were 0.32 V off, where 0.25 was allowed and predicting no change gives 0.44. That supports a large change's direction, and not its size. The other quantities are unchecked. No measured shift was compared for Lu. No measured shift was compared for Pm.", "limits": "There is no silicon channel, gate metal or fixed charge, and the layer was put at the interface by hand. The potentials have no explicit long-range electrostatics. PET-MAD's energies favour large dipoles more than r²SCAN's do, so it probably exaggerates differences between layers. The slab's free faces can set its gap. The melt's height is fixed by an assumed volume for each oxide, which the added thickness mostly repeats.", "note": "This is one small glass. Its step scatters from glass to glass by 0.6 to 1.2 V, depending on the layer, so only the mean of many is a prediction. A state's shares are as our DFT code divides it among the atoms, and another division would give other shares.", "caution": "Some of these results are doubtful; see the notes after them.", "zero_of_the_shifts": "The blank only adds HfO₂ to HfO₂, which should shift nothing, yet its vacuum step lies 0.26 ± 0.05 V from that of the stack with no layer, for an unknown cause. So the zero of these shifts is unsure by about that much, and those from the blank were mostly more negative than the measured ones.", "threshold_shift_of_all_cells_V": {"mean": -0.288, "standard_error": 0.068, "cells": 128, "mean_from_the_stack_with_no_layer": -0.024}, "r2SCAN": {"vacuum_step_hafnia_less_silica_eV": -0.538, "slab_gap_eV": 3.763, "highest_filled_state_shares": {"O": 0.9, "Si": 0.0, "Hf": 0.04, "Lu": 0.06, "Pm": 0.0}, "lowest_empty_state_shares": {"O": 0.39, "Si": 0.0, "Hf": 0.61, "Lu": 0.0, "Pm": 0.0}, "threshold_shift_V": -1.006, "largest_force_left_eV_per_angstrom": 0.047, "dopants": {"Lu": {"effective_coordination_number": 5.35, "oxygen_bond_angstrom": 2.204, "share_of_its_oxygens_on_Si": 0.42, "share_of_its_oxygens_on_Hf": 0.62}, "Pm": {"effective_coordination_number": 5.59, "oxygen_bond_angstrom": 2.337, "share_of_its_oxygens_on_Si": 0.62, "share_of_its_oxygens_on_Hf": 0.54}}, "Si_O_Si_bridges": 40, "oxygens_on_one_Si": 15, "O_O_bonds": 0}, "structure_from_the_learned_potentials": {"cell_angstrom": [10.5, 10.5, 29.0], "elements": "O Si Si Si O O O Si O O O O O O O Si O O Si Si O O Si O O Si O O Si O Si O Si O Si O O O Si O O O O O Si Si O O O Si O O O O Si O O Si O O O O O Si O Si O Si Si Si O O O O O Hf O Hf O O Hf Hf Hf Hf Hf O O O Hf O O O O Hf O Hf O O O O O O O O O O O O O Hf O Hf Hf O Hf Hf O O O O Hf Hf O O O Hf O O Hf O Hf Hf Hf O O O Hf O O O O Hf O O Lu O O O O Lu Lu O Lu O Pm O O Pm O O Lu O Lu O", "tags": "11101010011010101100010010001110100001111110111101101010100001010011101011112111111121212122222122121222122212212221111121112221112222112212212111111111111111111111", "positions_angstrom": [[0.958, 9.393, 12.657], [7.399, 9.697, 10.113], [1.849, 8.717, 11.476], [6.634, 8.382, 7.349], [7.044, 2.144, 13.429], [3.826, 2.789, 8.663], [7.085, 0.595, 10.72], [9.465, 2.589, 8.116], [0.504, 2.255, 7.652], [9.034, 7.183, 10.44], [0.944, 8.518, 10.132], [0.215, 10.23, 7.61], [7.24, 8.713, 11.409], [9.564, 5.928, 5.929], [4.838, 0.121, 13.108], [0.152, 10.073, 5.974], [0.616, 5.235, 12.953], [7.217, 3.978, 11.413], [8.408, 1.641, 5.68], [4.251, 2.934, 7.124], [5.741, 6.997, 7.35], [2.559, 1.184, 13.031], [5.97, 5.375, 7.271], [7.142, 5.053, 6.208], [6.492, 6.344, 10.748], [5.689, 0.572, 5.942], [8.088, 7.968, 6.805], [10.138, 7.206, 8.239], [10.164, 4.582, 14.222], [2.202, 7.194, 11.913], [6.241, 4.778, 10.365], [8.391, 1.663, 7.314], [3.713, 3.02, 10.271], [6.766, 9.087, 8.791], [2.854, 0.858, 5.987], [1.548, 0.157, 5.315], [4.211, 0.313, 5.272], [0.892, 0.743, 9.833], [10.005, 8.102, 9.589], [6.781, 4.675, 14.102], [4.748, 4.229, 10.645], [9.423, 5.494, 15.256], [3.019, 5.982, 14.11], [4.683, 4.481, 6.824], [9.367, 9.437, 16.336], [1.024, 9.024, 14.235], [8.242, 6.665, 12.818], [9.267, 2.115, 9.645], [3.076, 2.492, 6.062], [7.475, 3.631, 13.028], [2.246, 3.36, 10.802], [6.43, 4.784, 8.707], [9.143, 9.699, 9.756], [9.149, 4.119, 7.72], [7.732, 7.13, 11.431], [2.651, 0.53, 7.597], [3.116, 9.684, 11.259], [9.586, 7.378, 6.706], [9.504, 0.503, 5.281], [8.792, 3.213, 5.281], [6.974, 1.133, 5.091], [4.183, 1.596, 10.942], [6.045, 9.573, 6.436], [3.694, 0.526, 12.05], [5.433, 1.809, 6.978], [8.686, 4.574, 6.226], [9.707, 0.877, 11.912], [9.802, 0.745, 10.357], [1.73, 6.372, 13.228], [1.196, 0.878, 8.231], [9.135, 3.716, 13.249], [10.424, 8.464, 5.809], [6.66, 8.31, 18.075], [1.656, 6.228, 16.572], [8.716, 4.85, 18.9], [8.19, 6.668, 18.228], [10.179, 1.272, 22.094], [4.913, 1.661, 18.151], [4.925, 8.255, 20.103], [3.224, 2.787, 18.077], [3.054, 9.119, 19.718], [10.384, 3.846, 19.702], [10.184, 8.987, 19.654], [4.992, 6.805, 18.054], [6.679, 5.051, 23.482], [8.404, 2.737, 20.245], [4.93, 9.003, 23.847], [6.281, 0.458, 18.986], [4.93, 7.635, 22.376], [10.263, 9.646, 14.998], [3.174, 3.801, 21.897], [6.678, 6.519, 22.088], [10.182, 3.8, 21.9], [10.178, 5.05, 23.485], [3.177, 1.272, 22.091], [6.823, 9.272, 19.869], [4.926, 3.754, 23.847], [1.431, 9.0, 23.848], [1.171, 5.272, 20.324], [10.178, 6.52, 22.092], [3.008, 8.027, 17.981], [1.431, 3.753, 23.859], [1.428, 0.943, 23.909], [8.428, 0.946, 23.908], [8.616, 10.261, 19.864], [8.425, 6.198, 23.906], [6.686, 3.799, 21.899], [4.93, 0.944, 23.901], [4.09, 2.948, 15.466], [4.929, 2.385, 22.376], [6.686, 9.048, 21.893], [1.648, 1.347, 18.362], [1.428, 7.635, 22.374], [1.428, 6.196, 23.906], [8.429, 7.637, 22.374], [6.344, 9.361, 16.199], [3.557, 0.354, 18.884], [8.307, 7.747, 20.14], [5.191, 0.495, 16.395], [1.261, 10.269, 19.623], [10.179, 10.297, 23.48], [1.559, 6.405, 18.624], [10.379, 2.306, 18.268], [6.9, 8.967, 14.38], [3.18, 6.52, 22.092], [6.681, 10.3, 23.478], [10.181, 9.049, 21.893], [10.137, 9.865, 17.683], [6.822, 3.956, 19.734], [4.186, 5.543, 16.572], [1.428, 2.388, 22.383], [8.431, 2.389, 22.381], [3.178, 10.296, 23.478], [8.434, 3.754, 23.858], [1.462, 2.511, 20.257], [1.251, 4.394, 18.151], [3.178, 5.049, 23.483], [6.682, 1.271, 22.089], [2.476, 9.23, 14.949], [4.93, 6.197, 23.909], [8.432, 9.003, 23.85], [3.027, 7.279, 15.701], [3.178, 9.048, 21.892], [8.618, 7.988, 16.409], [2.315, 4.002, 16.289], [0.937, 7.398, 14.252], [1.472, 7.869, 20.248], [1.924, 1.282, 16.418], [6.358, 5.836, 19.266], [3.018, 4.018, 19.819], [6.928, 0.158, 12.896], [8.116, 0.001, 16.263], [7.757, 6.679, 14.811], [6.444, 3.091, 17.806], [0.851, 2.591, 12.377], [0.789, 3.541, 14.764], [4.877, 7.982, 16.189], [8.419, 1.365, 18.167], [3.576, 5.894, 19.149], [6.839, 5.998, 16.753], [3.468, 0.937, 15.055], [5.064, 2.858, 20.084], [5.734, 4.201, 15.914], [10.173, 7.271, 18.47]]}, "structure_after_r2SCAN": {"cell_angstrom": [10.5, 10.5, 29.0], "elements": "O Si Si Si O O O Si O O O O O O O Si O O Si Si O O Si O O Si O O Si O Si O Si O Si O O O Si O O O O O Si Si O O O Si O O O O Si O O Si O O O O O Si O Si O Si Si Si O O O O O Hf O Hf O O Hf Hf Hf Hf Hf O O O Hf O O O O Hf O Hf O O O O O O O O O O O O O Hf O Hf Hf O Hf Hf O O O O Hf Hf O O O Hf O O Hf O Hf Hf Hf O O O Hf O O O O Hf O O Lu O O O O Lu Lu O Lu O Pm O O Pm O O Lu O Lu O", "tags": "11101010011010101100010010001110100001111110111101101010100001010011101011112111111121212122222122121222122212212221111121112221112222112212212111111111111111111111", "positions_angstrom": [[1.08, 9.282, 12.647], [7.438, 9.676, 10.107], [1.942, 8.654, 11.422], [6.634, 8.382, 7.349], [7.185, 2.091, 13.409], [3.826, 2.789, 8.663], [7.198, 0.581, 10.729], [9.465, 2.589, 8.116], [0.504, 2.255, 7.652], [9.014, 7.168, 10.384], [0.97, 8.482, 10.124], [0.215, 10.23, 7.61], [7.25, 8.685, 11.392], [9.564, 5.928, 5.929], [4.919, 0.064, 13.012], [0.152, 10.073, 5.974], [0.792, 5.137, 12.832], [7.27, 3.914, 11.346], [8.408, 1.641, 5.68], [4.251, 2.934, 7.124], [5.741, 6.997, 7.35], [2.621, 1.105, 12.96], [5.97, 5.375, 7.271], [7.142, 5.053, 6.208], [6.495, 6.304, 10.777], [5.689, 0.572, 5.942], [8.088, 7.968, 6.805], [10.138, 7.206, 8.239], [10.296, 4.539, 14.089], [2.345, 7.128, 11.795], [6.254, 4.745, 10.365], [8.391, 1.663, 7.314], [3.732, 2.992, 10.275], [6.766, 9.087, 8.791], [2.854, 0.858, 5.987], [1.548, 0.157, 5.315], [4.211, 0.313, 5.272], [0.914, 0.726, 9.826], [10.026, 8.09, 9.592], [6.898, 4.604, 14.008], [4.766, 4.201, 10.652], [9.562, 5.465, 15.111], [3.245, 5.871, 13.942], [4.683, 4.481, 6.824], [9.459, 9.299, 16.283], [1.18, 8.867, 14.211], [8.326, 6.654, 12.774], [9.282, 2.099, 9.642], [3.076, 2.492, 6.062], [7.598, 3.566, 12.942], [2.265, 3.291, 10.811], [6.43, 4.784, 8.707], [9.179, 9.677, 9.766], [9.149, 4.119, 7.72], [7.748, 7.103, 11.412], [2.651, 0.53, 7.597], [3.184, 9.646, 11.162], [9.586, 7.378, 6.706], [9.504, 0.503, 5.281], [8.792, 3.213, 5.281], [6.974, 1.133, 5.091], [4.254, 1.563, 10.885], [6.045, 9.573, 6.436], [3.761, 0.477, 11.967], [5.433, 1.809, 6.978], [8.686, 4.574, 6.226], [9.82, 0.87, 11.926], [9.831, 0.743, 10.369], [1.932, 6.258, 13.101], [1.196, 0.878, 8.231], [9.261, 3.686, 13.1], [10.424, 8.464, 5.809], [6.781, 8.029, 18.018], [1.845, 5.975, 16.461], [8.839, 4.623, 18.883], [8.323, 6.42, 18.153], [10.308, 1.006, 22.012], [5.046, 1.417, 18.112], [5.049, 7.992, 20.034], [3.368, 2.552, 17.994], [3.181, 8.86, 19.631], [10.504, 3.589, 19.619], [10.318, 8.739, 19.578], [5.121, 6.549, 17.972], [6.808, 4.785, 23.401], [8.525, 2.46, 20.16], [5.059, 8.737, 23.766], [6.421, 0.122, 18.801], [5.059, 7.369, 22.295], [10.394, 9.45, 14.966], [3.304, 3.535, 21.815], [6.808, 6.253, 22.006], [10.311, 3.534, 21.818], [10.307, 4.784, 23.404], [3.306, 1.006, 22.01], [6.945, 8.99, 19.796], [5.055, 3.488, 23.766], [1.56, 8.734, 23.767], [1.303, 5.02, 20.224], [10.307, 6.254, 22.011], [3.164, 7.791, 17.882], [1.56, 3.487, 23.778], [1.557, 0.676, 23.828], [8.558, 0.68, 23.826], [8.73, 9.998, 19.822], [8.554, 5.932, 23.825], [6.815, 3.532, 21.818], [5.059, 0.678, 23.82], [4.225, 2.762, 15.343], [5.058, 2.119, 22.294], [6.815, 8.782, 21.812], [1.758, 1.115, 18.284], [1.557, 7.368, 22.292], [1.557, 5.93, 23.825], [8.558, 7.371, 22.293], [6.449, 9.206, 16.215], [3.683, 0.109, 18.814], [8.435, 7.484, 20.06], [5.247, 0.292, 16.318], [1.396, 10.007, 19.525], [10.308, 10.031, 23.398], [1.674, 6.15, 18.517], [10.482, 2.049, 18.217], [6.973, 8.878, 14.369], [3.31, 6.254, 22.01], [6.81, 10.034, 23.397], [10.31, 8.783, 21.811], [10.227, 9.702, 17.642], [6.967, 3.703, 19.652], [4.348, 5.306, 16.469], [1.557, 2.121, 22.302], [8.56, 2.123, 22.299], [3.307, 10.03, 23.397], [8.563, 3.488, 23.776], [1.6, 2.252, 20.167], [1.342, 4.143, 18.052], [3.307, 4.783, 23.402], [6.812, 1.005, 22.007], [2.625, 9.084, 14.928], [5.06, 5.931, 23.828], [8.561, 8.737, 23.768], [3.201, 7.064, 15.611], [3.307, 8.782, 21.81], [8.689, 7.866, 16.354], [2.443, 3.748, 16.21], [1.155, 7.242, 14.18], [1.602, 7.611, 20.154], [2.02, 1.176, 16.316], [6.469, 5.568, 19.182], [3.152, 3.773, 19.743], [7.023, 0.08, 12.913], [8.226, -0.113, 16.227], [7.808, 6.583, 14.762], [6.638, 2.796, 17.743], [0.948, 2.504, 12.396], [0.874, 3.438, 14.633], [5.066, 7.746, 16.101], [8.55, 1.069, 18.206], [3.683, 5.639, 19.033], [7.021, 5.723, 16.68], [3.578, 0.768, 14.971], [5.206, 2.579, 20.005], [5.904, 3.961, 15.819], [10.302, 7.055, 18.355]]}, "notes_on_the_results": {"known_limit": "Where our DFT code holds a lanthanide's 4f shell in the core, it uses pslibrary's PAW files with an added f projector. That projector was set by agreement with VASP, so a repeat in VASP isn't wholly independent. "}, "run_times": ["melt and quench of 2 cells with the learned potential PET-MAD, 64 runs (164 atoms): 2,552 to 5,030 s each on 4 vCPUs (AMD EPYC, Intel Xeon).", "r²SCAN relaxation in our DFT code, 128 runs (164 atoms): 147 to 1,136 s each on 16 vCPUs (AMD EPYC, Intel Xeon).", "HSE06 single point in our DFT code, 4 runs (164 atoms): 464 to 1,301 s each on 16 vCPUs (AMD EPYC, Intel Xeon)."]}